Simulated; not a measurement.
{"formula": "Ag(C8H6ON4S)(PF6)", "space_group": "Cm", "property": "electric field gradients and quadrupole couplings", "method": {"name": "r²SCAN+rVV10", "program": "dft", "known_error": "In our tests on 74 crystals, 83 quadrupole couplings of various elements lay typically 10% from the measured ones, and within 25% four times in five, though small ones can be far off."}, "notes": ["The gradients are for atoms at rest. Vzz is the tensor's principal value of largest size. A coupling is the size of eQVzz/h, for the isotope's tabulated quadrupole moment Q (Stone, IAEA, INDC(NDS)-0833, 2021). A site's number counts its element's sites in the structure's order.", "Our tests had no ²H, and no ¹⁴N in a molecule. Where water or a CH₃, NH₃ or NH₄ group turns, a measured coupling is an average, and can be far smaller.", "The remaining notes are on the crystal's structure and ground state.", "r²SCAN+rVV10 puts Cu's and Ag's filled d levels too high, so such a compound's gap is typically 0.6 to 1.1 eV too narrow, and can close."], "caution": "Some of these results are doubtful; see the notes after them.", "structure": {"cell": {"a": 10.909, "b": 10.077, "c": 5.78, "beta": 112.08}, "sites": [["Ag", "2a", 0.0039, 0, 0.0064], ["C", "4b", 0.1437, 0.289, 0.1065], ["C", "4b", 0.1743, 0.177, 0.7881], ["C", "4b", 0.251, 0.368, 0.1247], ["C", "4b", 0.2838, 0.2548, 0.8152], ["P", "2a", 0.4256, 0, 0.4428], ["O", "2a", 0.9599, 0, 0.418], ["N", "4b", 0.1065, 0.1915, 0.9366], ["N", "4b", 0.3223, 0.3498, 0.9866], ["H", "4b", 0.0879, 0.3028, 0.2255], ["H", "4b", 0.1406, 0.1018, 0.645], ["H", "4b", 0.3422, 0.2385, 0.7019], ["S", "2a", 0.814, 0, 0.3579], ["F", "2a", 0.2691, 0, 0.3987], ["F", "2a", 0.3885, 0, 0.1462], ["F", "2a", 0.4623, 0, 0.7394], ["F", "2a", 0.5818, 0, 0.4892], ["F", "4b", 0.4262, 0.161, 0.4415]], "relaxed_in": "r²SCAN+rVV10", "starting_structure": "a measured one from the Crystallography Open Database"}, "values": {"sites": {"Ag": {"Vzz_1e21_V_per_m2": 16.0, "asymmetry": 0.23}, "C1": {"Vzz_1e21_V_per_m2": 2.92, "asymmetry": 0.79}, "C2": {"Vzz_1e21_V_per_m2": 3.49, "asymmetry": 0.76}, "C3": {"Vzz_1e21_V_per_m2": -1.64, "asymmetry": 0.8}, "C4": {"Vzz_1e21_V_per_m2": 3.22, "asymmetry": 0.82}, "P": {"Vzz_1e21_V_per_m2": -0.99, "asymmetry": 0.16}, "O": {"Vzz_1e21_V_per_m2": 16.0, "asymmetry": 0.13, "isotope": "17O", "quadrupole_coupling_size_MHz": 9.92, "highest_NQR_line_MHz": 2.97}, "N1": {"Vzz_1e21_V_per_m2": -8.64, "asymmetry": 0.44, "Vzz_axis": "at 57° to its shortest bond (to C)", "isotope": "14N", "quadrupole_coupling_size_MHz": 4.27, "highest_NQR_line_MHz": 3.67}, "N2": {"Vzz_1e21_V_per_m2": -9.19, "asymmetry": 0.38, "Vzz_axis": "at 58° to its shortest bond (to C)", "isotope": "14N", "quadrupole_coupling_size_MHz": 4.54, "highest_NQR_line_MHz": 3.84}, "H1": {"Vzz_1e21_V_per_m2": 2.72, "asymmetry": 0.08, "isotope": "2H", "quadrupole_coupling_size_MHz": 0.188, "highest_NQR_line_MHz": 0.144}, "H2": {"Vzz_1e21_V_per_m2": 2.8, "asymmetry": 0.06, "isotope": "2H", "quadrupole_coupling_size_MHz": 0.194, "highest_NQR_line_MHz": 0.148}, "H3": {"Vzz_1e21_V_per_m2": 2.71, "asymmetry": 0.07, "isotope": "2H", "quadrupole_coupling_size_MHz": 0.187, "highest_NQR_line_MHz": 0.143}, "S": {"Vzz_1e21_V_per_m2": -18.4, "asymmetry": 0.29, "isotope": "33S", "quadrupole_coupling_size_MHz": 30.9, "highest_NQR_line_MHz": 15.7}, "F1": {"Vzz_1e21_V_per_m2": 19.1, "asymmetry": 0.02}, "F2": {"Vzz_1e21_V_per_m2": 18.9, "asymmetry": 0.01}, "F3": {"Vzz_1e21_V_per_m2": 19.0, "asymmetry": 0.02}, "F4": {"Vzz_1e21_V_per_m2": 18.6, "asymmetry": 0.01}, "F5": {"Vzz_1e21_V_per_m2": 18.8, "asymmetry": 0.05}}}, "ground_state": {"method": "r²SCAN+rVV10", "program": "dft", "energy_above_hull_meV_per_atom": 268, "magnetic_order": "none"}, "notes_on_the_results": {"notes": ["By Löwdin's projections, N1's p orbital along the axis of Vzz holds 1.58 electrons, and the two across it 1.15 each on average; N2's p orbital along the axis of Vzz holds 1.59 electrons, and the two across it 1.14 each on average. These counts move charge from anions to cations, so they compare only between sites with like neighbours, and to about 0.03 electron. In our tests such counts followed large changes of a gradient, but not always those of about 10%.", "Where the asymmetry is near 1, Vzz's sign and axis say little.", "The remaining notes are on the crystal's structure and ground state.", "Its volume ends 7% smaller than in the measured structure from which it began. The calculation leaves out thermal and zero-point expansion."]}, "run_times": {"this_property": ["r²SCAN+rVV10 single point with electric field gradients (28 atoms, 144 k-points): 17 s on 16 vCPUs (AMD EPYC).", "r²SCAN+rVV10 single point (28 atoms, 144 k-points): 22 s on 16 vCPUs (AMD EPYC).", "Together these used 10 vCPU-minutes."]}}